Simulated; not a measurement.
{"formula": "Tb4Si3S12", "space_group": "P2_1/c", "property": "orbital make-up of the electronic states", "method": {"name": "r²SCAN, with Löwdin's projections of the states", "program": "our DFT code", "known_error": "In our tests on 61 crystals, our DFT code and VASP agreed within 0.05 eV on a centre and 1 point on a share nine times in ten, but another choice of orbitals often changes a share by 10 to 60% of itself, and typically moves a centre by 0.1 eV, or by 0.3 for an early metal's d and 0.7 for a metal's p."}, "notes": ["Our DFT code projects the states on free atoms' orbitals, made orthogonal by Löwdin's method, and our own script averages over energy, so counts and shares are approximate.", "A shell's centre is the mean energy of the middle 80% of its filled states, over all its element's atoms, and its marks are the means around their 10% and 90% points. Its count includes its share of the bonds, so a formally empty shell has one too.", "Energies are from the valence-band top, and states are counted down to −17 eV. A shell may have gaps between its marks, so its centre is a mean and needn't be a level. Weight in a distant band can pull a mark far out, and the centre too.", "The shares of the highest filled and the lowest empty state are means over any states that are degenerate with them. Those within 0.3 eV can differ, since a flatter band nearby can outweigh that state.", "The rest of the states lies in shells that aren't named, such as most elements' outer s, or in no orbital, as between the atoms. Most metals' empty p shells aren't projected on, so their neighbours' counts and shares take in part of that weight.", "The d shell of Tb is wide enough to take in part of the neighbours' states, so its weight in the filled states can be too high.", "The remaining notes are on the crystal's structure and ground state.", "Tb is calculated as trivalent, with its 4f electrons held in the core, so their moment and levels are left out. Its PAW file is pslibrary's, regenerated with an added f projector that was set by agreement with VASP.", "The gap in r²SCAN is usually too narrow, but the 4f levels that are left out, above all Pr's and Tb's, can really lie inside a wide gap, and make the real one narrower still."], "caution": "The crystal's structure or ground state is in some doubt; see the notes after the results.", "values": {"filled_shells": {"Tb 5d": {"electrons_per_atom": 1.7, "centre_eV": null, "lower_mark_eV": null, "upper_mark_eV": -0.8}, "Si 3p": {"electrons_per_atom": 2.2, "centre_eV": null, "lower_mark_eV": null, "upper_mark_eV": -2.8}, "S 3p": {"electrons_per_atom": 4.7, "centre_eV": -2.23, "lower_mark_eV": -4.8, "upper_mark_eV": -0.6}}, "shares_within_0.3_eV_of_the_valence_band_top_percent": {"S 3p": 91, "Tb 5d": 6, "the rest": 3}, "shares_within_0.3_eV_of_the_conduction_band_bottom_percent": {"Tb 5d": 71, "S 3p": 13, "Si 3p": 2, "the rest": 15}, "shares_of_the_highest_filled_state_percent": {"S 3p": 91, "Tb 5d": 6, "the rest": 3}, "shares_of_the_lowest_empty_state_percent": {"Tb 5d": 71, "S 3p": 11, "Si 3p": 1, "the rest": 17}}, "structure": {"cell": {"a": 9.905, "b": 11.053, "c": 17.205, "beta": 110.94}, "sites": [["Tb", "4e", 0.0158, 0.0176, 0.1254], ["Tb", "4e", 0.1036, 0.6253, 0.1329], ["Tb", "4e", 0.3156, 0.6507, 0.9408], ["Tb", "4e", 0.4691, 0.2382, 0.2898], ["Si", "4e", 0.0249, 0.2152, 0.7334], ["Si", "4e", 0.2577, 0.6187, 0.56], ["Si", "4e", 0.3983, 0.0511, 0.6181], ["S", "4e", 0.0661, 0.5431, 0.8132], ["S", "4e", 0.0974, 0.741, 0.4867], ["S", "4e", 0.1071, 0.2117, 0.8639], ["S", "4e", 0.1574, 0.6651, 0.3129], ["S", "4e", 0.1871, 0.2215, 0.1913], ["S", "4e", 0.1838, 0.056, 0.0269], ["S", "4e", 0.1921, 0.0243, 0.5251], ["S", "4e", 0.2644, 0.6524, 0.6835], ["S", "4e", 0.3814, 0.5239, 0.2289], ["S", "4e", 0.4471, 0.0641, 0.4064], ["S", "4e", 0.4587, 0.6563, 0.5528], ["S", "4e", 0.4778, 0.2276, 0.6278]], "relaxed_in": "r²SCAN", "starting_structure": "a measured one from the Crystallography Open Database"}, "ground_state": {"method": "r²SCAN", "program": "our DFT code", "energy_above_hull_meV_per_atom": 0, "magnetic_order_without_4f_moments": "none"}, "notes_on_the_results": {"notes": ["Part of Tb 5d lies far down, among the s bands, which pull its lower mark down to −11.7 eV, and can pull its centre too, which comes out at −3.36 eV, so neither is given as a value.", "Part of Si 3p lies far down, among the s bands, which pull its lower mark down to −12.4 eV, and can pull its centre too, which comes out at −6.83 eV, so neither is given as a value.", "The remaining notes are on the crystal's structure and ground state.", "Learned potentials relaxed some other structures of this formula and put them higher, and DFT didn't calculate them, so one may still be lower."]}, "run_times": {"this_property": ["Our DFT code, r²SCAN single point with density of states (76 atoms, 3×3×3 k-mesh, 120-point k-mesh for the density of states): 12 min on 16 vCPUs (Intel Xeon)."]}}